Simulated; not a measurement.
{"formula": "ErBr3", "space_group": "C2/m", "property": "refractive index and optical absorption", "method": {"name": "r²SCAN+rVV10 by independent particles, moved to HSE06's gap, without excitons, local fields, phonons or spin–orbit coupling", "program": "our DFT code", "known_error": "We have no test with 4f electrons held in the core, and in our tests on 54 other crystals with direct gaps over 1.2 eV, it missed the refractive index measured below the gap by 3% on average."}, "notes": ["Local fields would lower the index and the absorption most for light polarised perpendicular to its layers. In our tests on four layered semiconductors, that index less the one within the layers was 0.2 to 0.6 too high, so a large birefringence may be half the real one, and a small one many times too small or of the wrong sign. The 4f electrons of Er are held in the core, so every transition from or to them is missing, and the real crystal can absorb light below these onsets.", "The onsets rest on HSE06's gap, which is too narrow in such halides, and leave out excitons, which lower a real edge and so take back part of that error. In our tests on five, that gap lay from 1.5 eV under the measured edge of absorption to 0.3 above it.", "Coordinates of k are in the reciprocal axes of the conventional cell.", "The remaining notes are on the crystal's structure and ground state.", "Er is calculated as trivalent, with its 4f electrons held in the core, so their moment and levels are left out. Its PAW file is pslibrary's, regenerated with an added f projector that was set by agreement with VASP.", "The gap in r²SCAN+rVV10 is usually too narrow, but the 4f levels that are left out, above all Pr's and Tb's, can really lie inside a wide gap, and make the real one narrower still."], "caution": "The crystal's structure or ground state is in some doubt; see the notes after the results.", "values": {"refractive_index_at_long_wavelengths": 1.87, "electronic_permittivity": 3.49, "refractive_index_at_589_nm": 1.91, "refractive_index_at_589_nm_by_polarisation": {"perpendicular to the ab plane": 1.89, "along a": 1.92, "along b": 1.92}, "birefringence_at_long_wavelengths": 0.027, "birefringence_at_589_nm": 0.031, "abbe_number": 29, "onset_of_direct_absorption_at_1_per_μm_eV": 5.32, "onset_above_band_gap_eV": 0.4, "onset_of_direct_absorption_at_10_per_μm_eV": 5.54, "direct_absorption_at_589_nm_per_μm": 0, "efficiency_of_an_ideal_solar_cell_0.5_μm_thick_by_direct_absorption_percent": 0.0}, "structure": {"cell": {"a": 6.984, "b": 12.07, "c": 6.761, "beta": 110.04}, "sites": [["Er", "4g", 0, 0.1664, 0], ["Br", "4i", 0.2304, 0, 0.2518], ["Br", "8j", 0.2442, 0.1741, 0.7537]], "relaxed_in": "r²SCAN+rVV10", "starting_structure": "a calculated one from the Alexandria database"}, "ground_state": {"method": "r²SCAN+rVV10", "program": "our DFT code", "energy_above_hull_meV_per_atom": 0, "magnetic_order_without_4f_moments": "none"}, "notes_on_the_results": {"notes": ["Every transition is moved up by 0.72 eV, which makes the least direct gap 4.96 eV, as in HSE06. The band gap in HSE06 is 4.92 eV, and without phonons nothing is absorbed between the two.", "The transition across r²SCAN+rVV10's least direct gap, at the zone-boundary point k = (0, 1, 0), is forbidden or nearly so: its Kane energy 2|p|²/m is under 0.01 eV. The first transition at that point whose mean Kane energy is 1 eV or more lies 0.63 eV higher.", "Direct absorption that is under 1 per μm, but can still matter in a thick piece, begins at the least direct gap of 4.96 eV.", "Some polarisation reaches 1 per μm at 5.26 eV, and at 5.34 eV all of them do, a spread of 0.08 eV. The first polarisation lies at 24° from c and the last along b, 90° apart.", "Up to 12 eV, the mean ε₂, smoothed by 0.1 eV, has peaks of 6.4 at 6.0 eV and 5.6 at 8.5 eV.", "The remaining notes are on the crystal's structure and ground state.", "Learned potentials relaxed some other structures of this formula and put them higher, and DFT didn't calculate them, so one may still be lower."]}, "run_times": {"this_property": ["Our DFT code, HSE06 single point with band energies (8 atoms, 3×3×3 k-mesh, bands at 5 k-points): 30 s on 16 vCPUs (AMD EPYC).", "Our DFT code, r²SCAN+rVV10 single point with independent-particle optics (8 atoms, 4×4×4 k-mesh, 89 bands, k·p interpolation between the k-points): 92 s on 4 vCPUs (Intel Xeon).", "Our DFT code, r²SCAN+rVV10 single point with independent-particle optics (8 atoms, 4×4×4 k-mesh, 1 k-point for the optics, 33 empty bands): 31 s on 4 vCPUs (Intel Xeon).", "Together these used 16 vCPU-minutes."]}}